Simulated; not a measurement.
{"formula": "MnCo2AuN", "space_group": "P4/mmm", "property": "optical response and colour of a metal", "method": {"name": "r²SCAN", "program": "dft", "known_error": "In our tests on 21 metals, its reflectance near 633 nm missed the measured one by 4 percentage points in the median, but by 19 to 28 in copper, TiN and AuAl₂, and in an earlier test by 38 in VN."}, "notes": ["The spectrum is that of independent particles, without local fields or spin–orbit coupling. The free electrons' damping isn't calculated, but taken as 0.1 eV. The transitions between bands are smeared by 0.1 eV, and their lifetimes, which would smooth peaks and dips, are left out.", "A reflectance is a flat surface's at normal incidence, and the colour is that of its mirror reflection in daylight. They and ε are means over polarisations. The film is free-standing and has that mean ε, and the sunlight is AM1.5G. The sphere is far smaller than the wavelength, and a value for a range is a mean over photon energy.", "r²SCAN puts the filled d bands of Au too high, so any transitions from them begin too low, in a true metal by some tenths of an eV. These are the figures of the magnetic order that is given, and can change much with that order. The plasma energy and colour can be far off if the moments are false.", "The lowest plasmon is taken as the first energy at which ε₁ rises through zero with an ε₂ under 2, or under 5 if that zero is sharp.", "The remaining notes are on the crystal's structure and ground state.", "r²SCAN can give a metal moments that are too large, or that the real one lacks, and can choose the wrong order.", "r²SCAN puts the magnetic metals Cr, Fe and Co too low in energy beside many of their compounds, so this crystal's energy above the hull may be too high."], "structure": {"cell": {"a": 3.838, "c": 3.963}, "sites": [["Mn", "1a", 0, 0, 0], ["Co", "2e", 0, 0.5, 0.5], ["Au", "1c", 0.5, 0.5, 0], ["N", "1b", 0, 0, 0.5]], "relaxed_in": "r²SCAN", "starting_structure": "a calculated one from the Alexandria database"}, "values": {"unscreened_plasma_energy_of_free_electrons_eV": 3.78, "least_unscreened_plasma_energy_over_polarisations_eV": 3.11, "polarisation_of_plasmon_and_onset": "along c", "lowest_plasmon_eV": null, "interband_onset_eV": null, "reflectance_percent": {"450 nm": 50, "550 nm": 49, "633 nm": 50, "650 nm": 51}, "permittivity_at_633_nm": {"ε1": 5.9, "ε2": 20}, "interband_ε2": {"0.5 eV": 24, "0.75 eV": 23, "1 eV": 17, "1.25 eV": 21, "1.5 eV": 21, "2 eV": 20, "3 eV": 12, "5 eV": 11}, "colour_CIELAB": {"L*": 76, "a*": 0, "b*": 0, "C*": 0}, "sunlight_absorbed_by_an_opaque_piece_percent": 48, "daylight_through_a_10_nm_film_percent": 23, "width_of_hyperbolic_range_eV": 0.0, "absorption_of_a_small_sphere_in_water_um2_per_um3": {"400 to 700 nm": 15, "700 to 1350 nm": 5.2}, "mean_interband_ε2_from_800_to_2500_nm": 21}, "ground_state": {"method": "r²SCAN", "program": "dft", "energy_above_hull_meV_per_atom": 43, "magnetic_order": "ferromagnetic"}, "notes_on_the_results": {"notes": ["The free electrons' plasma energy is 3.78 eV (3.1 across c and 4.9 along c). The plasmon is given for light polarised along c, where the crystal conducts best. That polarisation's ε₁ first rises through zero at 1.38 eV, but with an ε₂ of 17 that is too damped to count as a plasmon. That polarisation has no plasmon up to 24 eV.", "Up to 8 eV, the mean ε₂ of the transitions between bands has local peaks of 28 at 0.6 eV, 22 at 1.4 eV and 11 at 5.0 eV. For light polarised along c, the ε₂ of the transitions between bands is already over 1 at 0.3 eV, the lowest energy that is looked at, so no onset is given.", "At 633 nm, depending on the polarisation, it reflects 51% across c and 49% along c, a contrast of 2 points.", "The absorption of a small sphere of it in water has no strong, clear peak between 0.5 and 5 eV, but rises to 44 μm² per μm³ by 5 eV. The sphere's plasmon needs ε₁ near −3.5 and a small ε₂.", "From 0.75 eV to 1.37 eV, ε₁ is negative for one polarisation and positive for another, and that is the widest of several such stretches. But to count as hyperbolic it has to be larger in size than ε₂ in both, and no such range is 0.05 eV wide. Within that stretch it comes nearest at 0.88 eV, where ε is 8.0 + 16i across c and −14 + 29i along c."]}, "run_times": {"this_property": ["r²SCAN single point with independent-particle optics (5 atoms, 1,458 k-points, 76 bands, k·p interpolation between the k-points, spin-polarised): 1.9 min on 4 vCPUs (Intel Xeon)."]}}